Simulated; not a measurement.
{"formula": "GeS2", "space_group": "Fdd2", "property": "surface energy and band edges", "of": {"face": "(1 0 0)", "termination": "half a plane of Ge, with S at 0.39 Å beneath it as cut"}, "method": {"name": "r²SCAN+rVV10 on a slab, with HSE06 for the band edges that are marked so", "program": "dft", "known_error": "In our tests on ten faces, ionisation energies were on average 0.4 eV off in HSE06 and 0.8 in r²SCAN, and up to 1.1 and 1.7 too low (MgO), and seven faces' affinities 0.3 and 0.4 eV off on average, and up to 0.9 and 1.2; the surface energy is untested."}, "notes": ["The band edges are the crystal's own, and leave out the face's states in the gap.", "The cut leaves half of one plane on each side, and a face that ends in a whole plane can have very different values.", "The cut breaks 10.3 Ge–S (2.22 to 2.23 Å) bonds per nm², for the two new faces together.", "The slab is bare and stoichiometric. A learned potential (PET-OMat) chose its cut and starting positions, from which r²SCAN+rVV10 relaxed it, with its middle held. A reconstruction may have been missed.", "The remaining notes are on the crystal's structure and ground state.", "The gap in r²SCAN+rVV10 is typically 20 to 30% too narrow, by our tests."], "caution": "Some of these results are doubtful; see the notes after them.", "values": {"surface_energy_J_per_m2": 0.64, "ionisation_energy_eV": 6.77, "electron_affinity_eV": 4.04, "ionisation_energy_hse06_eV": 7.27, "electron_affinity_hse06_eV": 3.74, "gap_at_face_eV": 1.84, "filled_surface_states_above_valence_top_eV": 0.88, "tensile_surface_stress_averaged_over_directions_N_per_m": 0.0, "outer_atoms_move_out_from_slab_middle_A": {"Ge": -1.07}}, "structure": {"cell": {"a": 11.761, "b": 22.524, "c": 6.886}, "sites": [["Ge", "8a", 0, 0, 0], ["Ge", "16b", 0.1242, 0.1124, 0.2664], ["S", "16b", 0.0498, 0.4258, 0.3033], ["S", "16b", 0.0596, 0.3716, 0.8174], ["S", "16b", 0.0908, 0.2712, 0.4115]], "relaxed_in": "r²SCAN+rVV10", "starting_structure": "a calculated one from the Materials Project", "slab": {"atoms": 72, "thickness_A": 23.5, "surface_cell": {"a": 6.89, "b": 11.78, "gamma": 107.0}}}, "ground_state": {"method": "r²SCAN+rVV10", "program": "dft", "energy_above_hull_meV_per_atom": 6, "magnetic_order": "none"}, "notes_on_the_results": {"notes": ["Relaxing forms new S–S bonds of 2.05 Å.", "It moves S atoms by up to 2.1 Å, so the values are of a face that has rearranged, and may no longer end as it was cut.", "Another cut of this face, which the learned potential puts about as low or lower, wasn't calculated to the end or failed a check.", "The remaining notes are on the crystal's structure and ground state.", "The crystal lies 6 meV per atom above another structure of this formula, a measured one (COD 1528803) in space group I-42d."]}, "run_times": {"this_property": ["The learned potential PET-OMat, first guess at the structure, which DFT may not use (18 atoms): 9 s on 4 vCPUs (Intel Xeon).", "The learned potential PET-OMat, screening and relaxations of candidate slabs, 3 runs (at most 128 atoms): from 71 s (1 face) to 8.6 min (13 faces) on 16 vCPUs, summing to 12 min.", "r²SCAN+rVV10 single point, 20 runs: from 15 s (36 atoms, 4 k-points, cell with vacuum) to 7.2 min (108 atoms, 40 k-points, cell with vacuum) on 16 vCPUs, summing to 30 min.", "r²SCAN+rVV10 single point, 4 runs: from 9 s (18 atoms, 3×3×3 k-mesh) to 71 s (36 atoms, 6 k-points, cell with vacuum) on 4 vCPUs, summing to 2.1 min.", "r²SCAN+rVV10 relaxation in a fixed cell (36 atoms, 6 k-points, cell with vacuum, 8 steps): 5 s on one H100 GPU.", "r²SCAN+rVV10 relaxation in a fixed cell, 5 runs (6 k-points, cell with vacuum): from 43 s (54 atoms, 6 steps) to 4.0 min (108 atoms, 12 steps) on 16 vCPUs (AMD EPYC), summing to 9.5 min.", "r²SCAN+rVV10 single point with band energies, 3 runs (6 k-points, bands at 17 k-points, cell with vacuum): from 62 s (54 atoms) to 3.1 min (108 atoms) on 16 vCPUs (AMD EPYC), summing to 5.7 min.", "r²SCAN+rVV10 single point with band energies, 2 runs (18 atoms, bands at 1 k-point): 9 s (15 k-points) and 12 s (20 k-points) on 4 vCPUs (AMD EPYC).", "HSE06 single point with band energies (18 atoms, 20 k-points, bands at 6 k-points): 40 s on 16 vCPUs (AMD EPYC).", "HSE06 single point, 2 runs (4 k-points, cell with vacuum): 5.3 min (36 atoms) and 26 min (54 atoms) on 16 vCPUs (AMD EPYC).", "Together these used 24 vCPU-hours and 5 s of an H100.", "These runs were for 5 cuts of its faces together."]}}